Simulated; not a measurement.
{"title": "On α-AlF₃(01-12) at its fivefold site, Zn(CH₃)₂ hands one CH₃ to one Al atom, and leaves with one of the surface's halogen atoms", "sort": "barrier of a ligand exchange", "process": "A model of a step in thermal atomic layer etching. Materials and reagents are varied systematically, so this pair needn't be a known or workable etch.", "equation": "F* + Zn(CH₃)₂ → CH₃* + ZnF(CH₃)", "notation": "A star marks what is bound to the surface. Each gas is the one written molecule, though some would condense or form dimers, as those of Al and Ga do strongly.", "surface": "α-AlF₃(01-12) at its fivefold site. The reacting atom is one of the top Al atoms, chosen for its low coordination. It starts with 5 F as neighbours, of which no F is terminal. Only paths that hand the ligand to that atom were searched.", "series": [{"series": "On fluorides and fluorinated surfaces, Zn(CH₃)₂ hands one CH₃ to a metal atom, and leaves with one of the surface's halogen atoms", "what_changes": "the surface", "here": "α-AlF₃(01-12) at its fivefold site"}, {"series": "On surfaces of AlF₃, Zn(CH₃)₂ hands one CH₃ to a metal atom, and leaves with one of the surface's halogen atoms", "what_changes": "the face or the site", "here": "α-AlF₃(01-12) at its fivefold site"}, {"series": "On the fivefold site of the (01-12) face of a trifluoride of corner-sharing octahedra, Zn(CH₃)₂ hands one CH₃ to a metal atom, and leaves with one of the surface's halogen atoms", "what_changes": "the compound", "here": "AlF₃"}, {"series": "On α-AlF₃(01-12) at its fivefold site, a reagent hands one CH₃ to one Al atom, and leaves with one of the surface's halogen atoms", "what_changes": "the reagent", "here": "Zn(CH₃)₂"}, {"series": "On α-AlF₃(01-12) at its fivefold site, ZnL₂ hands one L to one Al atom, and leaves with one of the surface's halogen atoms", "what_changes": "the ligand L", "here": "CH₃"}], "method": {"slab": "The slab was cut from the crystal, at r²SCAN+rVV10's lattice, as a stoichiometric and nonpolar one whose ending the learned potential PET-MAD chose. Both its sides were relaxed in r²SCAN+rVV10 before its lowest atoms were held. For this record DFT relaxed all but the 56 held atoms of the slab's 192 (Al₄₈F₁₄₄), in a periodic cell of 13.87 by 13.87 Å at 88° (1.92 nm²) that is 27.5 Å high.", "dft": "Plane-wave PAW DFT, with a cutoff of 570 eV (around which the plane waves fade out), the Γ point alone, Gaussian smearing of 0.02 eV and a dipole correction. Each gas is one molecule in a box, at the same cutoff. Structures were converged on r²SCAN+rVV10's own forces, to 0.03 eV/Å unless a doubt says otherwise, by our optimiser, in which a learned potential only chooses the next point. Each energy is then a single point with a search for lower electronic states, magnetic ones included. The values in HSE06-D3(BJ), rev-vdW-DF2, RPBE and ωB97M-V are such single points on r²SCAN+rVV10's structures, and not those methods' own minima or saddles. RPBE has no dispersion term, so can put a state that dispersion binds, as it does a large adsorbed molecule, far too high.", "search": "Paths were searched with the potential PET-MAD (PET-MAD-S 1.6, learned from r²SCAN without spin), with D3(BJ) added. From 32 choices of reacting atoms it relaxed 210 poses with the bonds half made, tried to climb from 42 of them to saddles, and drove the bonds from 20 other starts, and found 28 paths, repeats included. The choices were of these sorts: Zn goes to a terminal F that isn't bonded to that Al atom; Zn goes to a bridging F of the same Al atom; Zn goes to a bridging F that isn't bonded to that Al atom. 4 of the lowest paths were then tried in DFT. The record gives one that runs downhill from the gas if there is one, and otherwise the lowest, preferring those without side reactions. A lower path, or another reaction altogether, may exist. Any barrier between the gas and the path's start wasn't searched for in DFT. Where a path's products lie above its saddle, it was ranked mostly by their energy in the potential. The potential also searched for deeper bound states, from about 30 starts in which the ligand had already passed. In r²SCAN+rVV10, none had a rise to the products over 0.1 eV above the path's largest.", "zero_point_terms": "They are harmonic, from the vibrations of 17 atoms at and around the reacting bonds, with all the others held.", "warnings": "The optimiser's points go through the program's interface for dynamics, which can warn of a trajectory's energy whenever the search jumps to an unrelated structure. A real change of electronic state at a given structure shows against its single point, and is then listed as a doubt."}, "known_errors": ["This sort missed our check against the temperatures at which chlorosilanes begin to exchange Cl for F on fluoride powders, which tests only an order. Over 14 cases, the path's highest point over the free reagent in r²SCAN+rVV10 put 16 of 22 like pairs (73%) in the measured order, where the mark was 75% and chance gives 50%. No other reagent or sort of surface was tested. Si(CH₃)₄, which doesn't react, lay above SiCl₄ on 5 of the 5 fluorides that have both values, where the mark was 5 of 6. No single step's measured barrier was found.", "A search with twice the effort and another seed led DFT to a highest saddle or a product over 0.1 eV lower in 8 of 28 repeated cases (by up to 1.19 eV), and to another sort of outcome in 3. On bare oxides alone, it found a lower one in 4 of 7. A finer k-mesh changed 14 cases' energies by 0.003 eV on average (0.4% of their mean size), and by at most 0.01.", "Molecules and crystals passed our check of the changes between like cases, against measured or tabulated enthalpies, which include the vibrations that these energies lack. r²SCAN+rVV10's mean errors, with their shares of the enthalpies' mean size, were 0.17 eV (5%) for 19 sublimations of halides, 0.10 eV (9%) for 13 gaseous dimers and adducts, 0.31 eV (33%) for 9 gas reactions that each exchange two to four F for Cl (half of it from InF₃ alone) and 0.33 eV (35%) for 4 reactions that form gaseous acetylacetonates. In the first two groups its values mostly lie above the enthalpies. On r²SCAN+rVV10's structures the four shares were 4, 8, 50 and 52% in HSE06-D3(BJ); 11, 10, 39 and 46% in rev-vdW-DF2; 43, 42, 41 and 53% in RPBE; 4, 5, 35 and 24% in ωB97M-V.", "Energies are electronic ones, extrapolated to no smearing, with no zero-point, thermal or entropy terms and no spin–orbit coupling. They hold for this slab and coverage, and the slab's size wasn't varied for this case."], "reacting_bonds": {"site_and_mechanism": "Zn goes to a terminal F that isn't bonded to that Al atom", "bonds_to_form": ["C194–Al16", "Zn193–F183"], "bonds_to_break": ["Zn193–C194"]}, "outcome": "No saddle was found on this path. The path rose to a shallow minimum 0.83 eV above its start. So as far as it was followed, the step needs only the rise to the products apart. The rest of the way to the gas wasn't calculated.", "values": [{"quantity": "rise with no saddle", "definition": "The energy of the products apart less that of the path's start. r²SCAN+rVV10 found no saddle on the way. The other methods didn't test for one.", "eV": {"r²SCAN+rVV10": 2.87, "HSE06-D3(BJ)": 2.75, "rev-vdW-DF2": 2.45, "RPBE": 1.82, "ωB97M-V": 2.75}, "agreement": "The slab's 4 methods with dispersion span 0.42 eV, or 15% of r²SCAN+rVV10's value.", "zero_point_term_to_add_eV": {"r²SCAN+rVV10": -0.06}}, {"quantity": "adsorption energy", "definition": "The energy of the path's start less that of the reactants apart. It's negative where the gas binds. That state is a chemically bound adduct, with Zn193–F183 formed. Only places near the reacting sites were searched.", "eV": {"r²SCAN+rVV10": -1.16, "HSE06-D3(BJ)": -1.06, "rev-vdW-DF2": -0.86, "RPBE": -0.1, "ωB97M-V": -1.09}, "agreement": "The slab's 4 methods with dispersion agree on the sign, and span 0.30 eV, or 26% of r²SCAN+rVV10's value. RPBE, without dispersion, has the same sign as r²SCAN+rVV10.", "zero_point_term_to_add_eV": {"r²SCAN+rVV10": 0.06}}, {"quantity": "reaction energy", "definition": "The energy of the products apart less that of the reactants apart. It's negative where the step releases energy. The surface after was relaxed from this path's end, and may not be in its lowest form.", "eV": {"r²SCAN+rVV10": 1.71, "HSE06-D3(BJ)": 1.69, "rev-vdW-DF2": 1.59, "RPBE": 1.72, "ωB97M-V": 1.67}, "agreement": "The slab's 4 methods with dispersion agree on the sign, and span 0.12 eV, or 7% of r²SCAN+rVV10's value. RPBE, without dispersion, has the same sign as r²SCAN+rVV10.", "zero_point_term_to_add_eV": {"r²SCAN+rVV10": 0.0}}, {"quantity": "reaction energy before anything leaves", "definition": "The energy of the path's end less that of the reactants apart.", "eV": {"r²SCAN+rVV10": -0.34, "HSE06-D3(BJ)": -0.25, "rev-vdW-DF2": -0.16, "RPBE": 0.65, "ωB97M-V": -0.32}, "agreement": "The slab's 4 methods with dispersion agree on the sign, and span 0.18 eV, or 53% of r²SCAN+rVV10's value. RPBE, without dispersion, has the opposite sign to r²SCAN+rVV10.", "zero_point_term_to_add_eV": {"r²SCAN+rVV10": 0.06}}, {"quantity": "desorption energy of what leaves", "definition": "The energy of the products apart less that of the path's end. It includes the surface's relaxation afterwards, and no barrier to it was searched for.", "eV": {"r²SCAN+rVV10": 2.05, "HSE06-D3(BJ)": 1.94, "rev-vdW-DF2": 1.75, "RPBE": 1.07, "ωB97M-V": 1.99}, "agreement": "The slab's 4 methods with dispersion agree on the sign, and span 0.30 eV, or 15% of r²SCAN+rVV10's value. RPBE, without dispersion, has the same sign as r²SCAN+rVV10.", "zero_point_term_to_add_eV": {"r²SCAN+rVV10": -0.06}}], "notes": ["DFT also converged a saddle of a proposed path, at -0.97 eV from the reactants apart, which isn't on the path that is given."], "states": {"about": "All of these are r²SCAN+rVV10's, unless a key names another method. An atom's number is its place in the cell, and a bonded neighbour is any atom within about 1.3 times the sum of the covalent radii, which at a saddle can be a mere contact. Energies count from the surface before the step, with any arriving gas far away. Stiff vibrations are the harmonic ones above 1300 cm⁻¹, of the atoms around the reacting bonds alone. A slab's gap and edges are those of the whole thin slab at its k-points, surface states and underside included, so they aren't the material's own. Where a molecule has no bound empty level, its LUMO is a state of its box. The dipole is the whole cell's, and is positive where its positive end is on top.", "in_order": [{"state": "the surface before the step", "is": "a minimum", "bonded_neighbours_Å": {"Al16": "F102 1.73, F103 1.75, F101 1.76, F100 1.76, F104 1.76", "F183": "Al45 1.66"}, "bader_charges_e": {"Al16": 2.66, "F183": -0.87}, "gap_eV": {"r²SCAN+rVV10": 6.76, "HSE06-D3(BJ)": 8.19}, "band_edges_from_the_vacuum_eV": {"r²SCAN+rVV10": {"highest_filled": -10.18, "lowest_empty": -3.42}, "HSE06-D3(BJ)": {"highest_filled": -11.36, "lowest_empty": -3.17}}, "dipole_e_Å": 0.0}, {"state": "the arriving gas", "is": "a molecule of ZnC₂H₆", "lengths_Å": {"Zn193–C194": 1.91}, "bonded_neighbours_Å": {"Zn193": "C198 1.91, C194 1.91", "C194": "H197 1.09, H195 1.09, H196 1.09, Zn193 1.91"}, "bader_charges_e": {"Zn193": 0.8, "C194": -0.37}, "homo_lumo_gap_eV": {"r²SCAN+rVV10": 5.91, "HSE06-D3(BJ)": 6.18}}, {"state": "the path's start", "is": "a minimum", "energy_eV": -1.16, "lengths_Å": {"C194–Al16": 2.06, "Zn193–F183": 2.21, "Zn193–C194": 2.09}, "bonded_neighbours_Å": {"Al16": "F103 1.79, F101 1.81, F104 1.83, F100 1.85, F102 1.86, C194 2.06", "F183": "Al45 1.72, Zn193 2.21", "Zn193": "C198 1.91, C194 2.09, F183 2.21", "C194": "H195 1.08, H197 1.10, H196 1.10, Al16 2.06, Zn193 2.09"}, "bader_charges_e": {"Al16": 2.62, "F183": -0.87, "Zn193": 0.96, "C194": -0.71, "sum over the atoms from the gas": 0.1}, "gap_eV": {"r²SCAN+rVV10": 4.9, "HSE06-D3(BJ)": 5.7}, "dipole_e_Å": 0.84}, {"state": "the path's end", "is": "a minimum", "energy_eV": -0.34, "lengths_Å": {"C194–Al16": 1.96, "Zn193–F183": 1.86, "Zn193–C194": 4.62}, "bonded_neighbours_Å": {"Al16": "F103 1.82, F101 1.83, F104 1.86, F100 1.90, F102 1.97, C194 1.96", "F183": "Al45 1.80, Zn193 1.86", "Zn193": "F183 1.86, C198 1.89", "C194": "H195 1.09, H197 1.09, H196 1.10, Al16 1.96"}, "bader_charges_e": {"Al16": 2.59, "F183": -0.81, "Zn193": 1.01, "C194": -0.68}, "gap_eV": {"r²SCAN+rVV10": 3.74, "HSE06-D3(BJ)": 4.73}, "dipole_e_Å": 0.98}, {"state": "the surface after the step", "is": "a minimum", "lengths_Å": {"C194–Al16": 1.96}, "stiff_vibrations_per_cm": [1434, 1462, 2942, 3051, 3096], "bonded_neighbours_Å": {"Al16": "F103 1.82, F101 1.82, F104 1.85, F102 1.94, F100 1.96, C194 1.96", "C194": "H197 1.09, H195 1.09, H196 1.10, Al16 1.96"}, "bader_charges_e": {"Al16": 2.59, "C194": -0.68}, "gap_eV": {"r²SCAN+rVV10": 4.21, "HSE06-D3(BJ)": 5.13}, "band_edges_from_the_vacuum_eV": {"r²SCAN+rVV10": {"highest_filled": -7.59, "lowest_empty": -3.38}, "HSE06-D3(BJ)": {"highest_filled": -8.29, "lowest_empty": -3.16}}, "dipole_e_Å": 0.27}, {"state": "the leaving gas", "is": "a molecule of ZnCH₃F", "lengths_Å": {"Zn193–F183": 1.73}, "stiff_vibrations_per_cm": [1451, 1453, 3042, 3125, 3126], "bonded_neighbours_Å": {"F183": "Zn193 1.73", "Zn193": "F183 1.73, C198 1.89"}, "bader_charges_e": {"F183": -0.72, "Zn193": 1.01}, "homo_lumo_gap_eV": {"r²SCAN+rVV10": 6.9, "HSE06-D3(BJ)": 7.4}}]}, "structures": {"about": "Positions in Å of the reacting groups and the atoms that hold them, with the vacuum along +z. The minima and saddles are r²SCAN+rVV10's. The slab is periodic in its plane, so two bonded atoms may be printed a cell apart.", "the path's start": "Al16 10.98 3.82 14.79; Al45 14.45 3.85 14.86; F100 12.75 4.13 14.38; F101 10.72 5.59 14.99; F102 10.61 4.11 12.99; F103 9.23 3.51 15.02; F104 11.23 2.07 14.34; F183 14.23 4.19 16.53; Zn193 12.96 3.64 18.24; C194 11.46 3.60 16.78; H195 10.59 3.39 17.39; H196 11.87 4.62 16.84; H197 12.12 2.74 16.62; C198 13.95 3.54 19.87; H199 14.99 3.77 19.67; H200 13.56 4.26 20.59; H201 13.87 2.55 20.30", "the path's end": "Al16 11.00 3.81 14.95; Al45 14.44 3.85 14.78; F100 12.78 4.17 14.39; F101 10.72 5.62 15.00; F102 10.63 4.10 13.03; F103 9.20 3.52 15.06; F104 11.23 2.06 14.36; F183 14.45 4.17 16.55; Zn193 16.03 3.92 17.51; C194 11.47 3.59 16.83; H195 10.58 3.34 17.42; H196 11.88 4.50 17.26; H197 12.18 2.78 17.04; C198 17.68 3.75 18.41; H199 18.39 4.47 18.00; H200 17.54 3.94 19.47; H201 18.03 2.73 18.25"}, "run_times": ["search for a molecule's low forms with the learned potential OrbMol-v2, 2 runs (6 to 9 atoms): 13 to 14 s each on 8 vCPUs (AMD EPYC, Intel Xeon).", "search for the step's paths with the learned potential PET-MAD and D3(BJ) (201 atoms): 12,186 s on 16 vCPUs (AMD EPYC).", "r²SCAN+rVV10 relaxation, with the learned potential PET-MAD choosing the steps, 12 runs (192 to 201 atoms): 77 to 1,178 s each on 16 vCPUs (AMD EPYC, Intel Xeon).", "r²SCAN+rVV10 single point, with a search for lower electronic states, 14 runs (192 to 201 atoms): 75 to 262 s each on 16 vCPUs (AMD EPYC, AMD EPYC 9755, Intel Xeon, Intel Xeon 6975P-C).", "r²SCAN+rVV10 relaxation of a molecule in the DFT code, with the learned potential PET-MAD choosing the steps, 3 runs (6 to 9 atoms): 24 to 75 s each on 8 vCPUs (AMD EPYC, Intel Xeon).", "r²SCAN+rVV10 single point of a molecule in the DFT code, with a search for lower electronic states, 5 runs (6 to 9 atoms): 22 to 43 s each on 8 vCPUs (AMD EPYC).", "r²SCAN+rVV10 search for saddles and their ends in the DFT code, with the learned potential PET-MAD choosing the steps (201 atoms): 12,089 s on 16 vCPUs (Intel Xeon).", "rev-vdW-DF2 single point of a molecule in the DFT code, with a search for lower electronic states, 4 runs (6 to 9 atoms): 15 to 29 s each on 8 vCPUs (AMD EPYC).", "RPBE single point of a molecule in the DFT code, with a search for lower electronic states, 4 runs (6 to 9 atoms): 9 to 16 s each on 8 vCPUs (AMD EPYC).", "HSE06-D3(BJ) single point of a molecule in the DFT code, with a search for lower electronic states, 4 runs (6 to 9 atoms): 19 to 40 s each on 8 vCPUs (AMD EPYC).", "ωB97M-V single point of a molecule in the DFT code, with a search for lower electronic states, 2 runs (6 to 9 atoms): 49 to 161 s each on 8 vCPUs (AMD EPYC, Intel Xeon).", "rev-vdW-DF2 single point, with a search for lower electronic states, 3 runs (192 to 195 atoms): 48 to 75 s each on 16 vCPUs (AMD EPYC).", "RPBE single point, with a search for lower electronic states, 3 runs (192 to 195 atoms): 39 to 53 s each on 16 vCPUs (AMD EPYC).", "HSE06-D3(BJ) single point, with a search for lower electronic states (192 atoms): 21 s on one H100.", "ωB97M-V single point, with a search for lower electronic states, 3 runs (192 to 195 atoms): 36 to 50 s each on one H200.", "rev-vdW-DF2 single points on 3 structures in the DFT code, with a search for lower electronic states (201 atoms): 671 s on 16 vCPUs (Intel Xeon).", "RPBE single points on 3 structures in the DFT code, with a search for lower electronic states (201 atoms): 359 s on 16 vCPUs (AMD EPYC 9755).", "HSE06-D3(BJ) single points on 3 structures in the DFT code, with a search for lower electronic states (201 atoms): 57 s on one H100.", "ωB97M-V single points on 3 structures in the DFT code, with a search for lower electronic states (201 atoms): 140 s on one H100.", "r²SCAN+rVV10 force constants by finite differences in the DFT code, 4 runs (192 to 201 atoms): 584 to 2,863 s each on 16 vCPUs (AMD EPYC, Intel Xeon 6975P-C).", "r²SCAN+rVV10 force constants by finite differences in the DFT code, 2 runs (6 to 9 atoms): 100 to 254 s each on 8 vCPUs (AMD EPYC, Intel Xeon).", "search for bound states with the learned potential PET-MAD and D3(BJ) (201 atoms): 401 s on 16 vCPUs (Intel Xeon).", "HSE06-D3(BJ) single point, with a search for lower electronic states, 2 runs (192 to 195 atoms): 16 to 19 s each on one H200.", "search for low forms with the learned potential PET-MAD and D3(BJ) (195 atoms): 1,954 s on 16 vCPUs (Intel Xeon).", "r²SCAN+rVV10 relaxation of a molecule in the DFT code, with the learned potential OrbMol-v2 choosing the steps, 2 runs (6 to 9 atoms): 19 to 20 s each on 16 vCPUs (AMD EPYC).", "a run of the DFT code that needed more memory, 2 runs (6 to 9 atoms): 49 to 50 s each on 8 vCPUs (AMD EPYC).", "ωB97M-V single point of a molecule in the DFT code, with a search for lower electronic states, 2 runs (6 to 9 atoms): 17 to 18 s each on one H200."]}